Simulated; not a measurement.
{"film": "amorphous In–Ga oxide (In:Ga = 1:5)", "defect": "one H in an oxygen vacancy", "method": "Plane-wave PAW DFT in VASP 6.6.1, with the potentials In_d, Ga_d_GW, Zn, O and H, at 450 eV, in a periodic amorphous cell of about 72 metal atoms, made self-consistent at the one k-point (¼, ¼, ¼). Each run begins with a rough one in PBEsol, which in a charged cell gives a BRMIX warning, as it starts from neutral atoms. Every run is a single point at a structure that r²SCAN relaxed in our DFT code, in a cell that a learned potential had quenched. A defect's structure is a minimum from a search about one site. It needn't be the lowest there, nor its charge the stable one. The cell has one defect for about 100 O, and a uniform background cancels any charge. Its O are matched to the perfect film's by the least movement, which also names any vacant site, and a distance from the defect is from the nearest of that site and its H. r²SCAN and LAK are meta-GGAs, and HSE06 is a screened hybrid. A quadrupole coupling, as NMR sees it, is C_Q = eQV_zz/h, where V_zz is the largest principal value in size of the electric field gradient at the nucleus, with the atoms at rest and no spin. η is that tensor's asymmetry, from 0 to 1, and near 1 the sign of C_Q means little. Q is 2.85783 for ²H, −25.58 for ¹⁷O, 772 for ¹¹⁵In, 107 for ⁷¹Ga and 122 for ⁶⁷Zn, in mb (Pyykkö, Mol. Phys. 116, 1328, 2018), the last good to 8%. The cores are frozen, so their polarisation is left out. The atoms described are any H, any hydroxyl's O, the nearest metal to any H on metal and, where electrons are trapped, the nearby metal or pair of metals whose spheres gain most s electrons in r²SCAN. Beside an H, those must also match the metals that hold the electrons in our DFT code. If that leaves no O or no metal, the most changed one is added, which is that within 4 Å whose 1s level the defect moves most, up or down. In, Ga and Zn count as bonded to O within 2.65, 2.35 and 2.5 Å, and to H within 2.45, 2.2 and 2.25, and H to O within 1.3.", "film's_making": "The film is modelled by 8 cubic, periodic and stoichiometric cells of 180 atoms, with no surface and no hydrogen of their own. A learned potential cooled each from a melt, at 10 K/ps from 1,900 to 700 K, at no pressure. r²SCAN relaxed the cells to zero pressure, though a cube keeps a shear stress of about 1 GPa, and aged them: it put a vacancy (neutral, and +2) or a proton at each O, or a hydride beside each metal atom, relaxed, undid that and relaxed again, and kept any form that was over 0.04 eV lower with no O–O or metal–metal bond. A wider search can still find lower ones. A sputtered or ALD film isn't made so, and its structure may differ.", "known_errors": "Against PySCF's r²SCAN with all electrons in 11 small molecules, the gradients at In, Ga and Zn were on average 10 to 12% too small with the usual potentials, and 2 to 4% with semicore ones, which free the next s and p shells. With either they were about 4% too small at O, and 3% too large at H. In four cells of amorphous InGaZnO₄, semicore potentials raised In's by 10%, Ga's by 9% and Zn's by 4%. No value here is corrected for that. In five defects' cells with the usual potentials, a cutoff of 600 eV or four k-points moved an element's in r²SCAN by under 1% on average. No larger cell was tried, and no second code has repeated a film.", "lab_check": "Against seven measured couplings of Zn, Ga and O in crystalline oxides and hydroxides, r²SCAN's median miss was 20%, which misses our bar of 15%, LAK's 20% and HSE06's 18%. r²SCAN's were 20 to 26% too small at three Ga, 43% at the one Zn, and up to 17% too large at three O. With semicore potentials, which we tried afterwards, its median miss was 18%. We found none at In or H, or in a film.", "series": "Quadrupole couplings: single H atoms in oxygen vacancies in amorphous In–Ga oxide (In:Ga = 1:5)", "cell": {"name": "cell 7, site 85", "atoms_with_no_defect": "In12 Ga60 O108", "side_Å": 12.94, "film's_density_g/cm³": 5.5}, "charge": "−1", "hydrogen_is": "H on metal", "metals_about_the_vacant_site_in_the_perfect_film": "InGa2", "atoms_within_4_Å_of_the_defect_or_described_below,_by_their_numbers_in_this_cell,_xyz_in_Å": "the vacant site: -0.25 0.52 1.32; H 179: 0.00 0.00 0.00; Ga 56: 1.42 0.60 -0.02; Ga 65: -1.83 0.32 1.87; In 2: 0.22 1.79 2.70; O 140: 2.06 1.19 1.62; O 141: -0.97 -2.40 -0.04; O 162: -1.69 2.18 -0.32; O 143: 1.33 2.12 -1.19; O 112: 2.58 -0.65 -0.81; O 160: -1.81 -1.74 2.22; Ga 55: -0.19 -2.41 -1.70; O 103: -3.02 -0.05 0.45; O 129: 0.42 -1.06 -2.83; Ga 38: -0.17 -2.57 1.67; O 127: -1.83 2.86 2.67; O 75: 1.63 -2.17 1.58; Ga 49: -0.42 2.67 -1.61; O 166: 0.48 3.59 1.53; Ga 13: -2.76 -1.92 0.30; O 115: -0.62 1.06 4.75; Ga 28: -3.20 1.28 -0.87; O 152: -3.31 0.29 3.15; O 156: -0.85 1.68 -3.09; Ga 26: 2.36 -0.78 -2.71; O 89: 1.39 -3.20 -1.20; Ga 53: 2.78 -2.47 0.01; In 1: -1.75 4.00 0.81; O 157: 0.20 -2.43 3.85; O 164: -3.07 -1.99 -1.52", "about_this_form": ["Its H is bonded as at charge +1, and metals nearby trap the two further electrons. Except in Ga-rich films with no In, such forms nearly always lie over their site's form at +1 in HSE06, even with the Fermi level at the conduction edge."], "nuclei": [{"nucleus": "²H of atom 179", "is": "an H on metal", "neighbours_(and_how_many_O_each_metal_has)": "Ga at 1.54 Å (3 O); nearest O at 2.59 and 2.77 Å", "C_Q_MHz": {"r²SCAN": 0.08, "LAK": 0.084, "HSE06": 0.081}, "η": {"r²SCAN": 0.01, "LAK": 0.02, "HSE06": 0.01}}, {"nucleus": "¹⁷O of atom 127", "is": "the most changed O within 4 Å", "neighbours_(and_how_many_O_each_metal_has)": "Ga at 1.81 Å (4 O), In at 2.18 Å (6 O), In at 2.32 Å (5 O)", "from_the_defect_Å": 3.13, "in_the_perfect_film": "Ga at 1.89 Å (4 O), Ga at 1.95 Å (5 O), In at 2.31 Å (6 O), In at 2.57 Å (6 O)", "moved_from_there_Å": 0.32, "in_the_perfect_film_in_r²SCAN": {"C_Q_MHz": -4.95, "η": 0.33}, "C_Q_MHz": {"r²SCAN": -3.83, "LAK": -3.66, "HSE06": -3.93}, "η": {"r²SCAN": 0.62, "LAK": 0.58, "HSE06": 0.65}}, {"nucleus": "⁷¹Ga of atom 56", "is": "the nearest metal to an H on metal", "neighbours": "O at 1.86, 1.88 and 1.92 Å; H at 1.54 Å; nearest metal Ga at 3.16 Å", "from_the_defect_Å": 1.54, "in_the_perfect_film": "O at 1.85, 1.85, 1.90 and 1.94 Å; nearest metal In at 2.98 Å", "moved_from_there_Å": 0.26, "in_the_perfect_film_in_r²SCAN": {"C_Q_MHz": -16.5, "η": 0.85}, "C_Q_MHz": {"r²SCAN": -23.3, "LAK": -23.2, "HSE06": -23.6}, "η": {"r²SCAN": 0.52, "LAK": 0.52, "HSE06": 0.53}}, {"nucleus": "⁷¹Ga of atom 65", "is": "a metal with a share of the trapped electrons", "neighbours": "O at 1.90, 1.96 and 2.08 Å; nearest metal In at 2.66 Å", "from_the_defect_Å": 1.69, "in_the_perfect_film": "O at 1.87, 1.88, 1.95, 1.99 and 2.12 Å; nearest metal Ga at 2.87 Å", "moved_from_there_Å": 0.83, "s_electrons_gained_in_r²SCAN": 0.21, "in_the_perfect_film_in_r²SCAN": {"C_Q_MHz": 23.1, "η": 0.53}, "C_Q_MHz": {"r²SCAN": -37.5, "LAK": -39.4, "HSE06": -38.6}, "η": {"r²SCAN": 0.43, "LAK": 0.41, "HSE06": 0.43}}, {"nucleus": "¹¹⁵In of atom 2", "is": "a metal with a share of the trapped electrons", "neighbours": "O at 2.17, 2.21, 2.24, 2.32 and 2.33 Å; nearest metal Ga at 2.66 Å", "from_the_defect_Å": 1.94, "in_the_perfect_film": "O at 2.12, 2.12, 2.14, 2.16, 2.18 and 2.57 Å; nearest metal Ga at 2.98 Å", "moved_from_there_Å": 0.36, "s_electrons_gained_in_r²SCAN": 0.07, "in_the_perfect_film_in_r²SCAN": {"C_Q_MHz": 225, "η": 0.27}, "C_Q_MHz": {"r²SCAN": -242, "LAK": -251, "HSE06": -258}, "η": {"r²SCAN": 0.52, "LAK": 0.48, "HSE06": 0.51}}], "other_atoms_within_4_Å": {"columns": "the atom (and its neighbours), its distance from the defect in Å, C_Q in MHz in the perfect film in r²SCAN, the same here in r²SCAN, LAK and HSE06, and η here in r²SCAN", "rows": ["O 140 (InGa2) 2.42 5.67 6.13 5.78 6.30 0.35", "O 141 (Ga3) 2.59 4.72 5.12 4.75 5.33 0.51", "O 162 (InGa2, was InGa3) 2.75 3.14 4.39 4.16 4.54 0.30", "O 143 (Ga3) 2.77 6.71 6.07 5.77 6.21 0.17", "O 112 (Ga3) 2.78 5.35 4.48 4.27 4.62 0.24", "O 160 (Ga4, was Ga3) 2.89 4.68 -2.76 -2.65 -2.86 0.65", "Ga 55 (4 O) 2.96 -14.7 15.3 15.3 15.8 0.95", "O 103 (Ga3) 2.96 5.05 4.87 4.52 5.08 0.44", "O 129 (Ga3) 3.05 5.31 5.43 5.15 5.58 0.60", "Ga 38 (5 O) 3.07 -25.5 -18.2 -18.3 -19.0 0.58", "O 75 (Ga3) 3.14 5.37 5.43 5.09 5.61 0.22", "Ga 49 (4 O) 3.14 21.9 -17.1 -17.2 -17.8 0.99", "O 166 (In3Ga, was In2Ga) 3.16 -3.37 -3.69 -3.53 -3.75 0.25", "Ga 13 (5 O) 3.37 10.8 -11.6 -11.7 -12.0 0.41", "O 115 (In3Ga) 3.49 -2.19 2.40 2.38 2.44 0.86", "Ga 28 (4 O) 3.55 21.7 -16.4 -16.4 -17.2 0.99", "O 152 (Ga3) 3.58 6.51 5.66 5.36 5.81 0.82", "O 156 (Ga3) 3.62 -5.20 -5.33 -5.07 -5.51 0.94", "Ga 26 (5 O) 3.68 -17.0 -12.5 -12.4 -12.6 0.78", "O 89 (Ga3) 3.69 4.75 4.93 4.59 5.09 0.42", "Ga 53 (6 O) 3.71 10.5 -12.5 -12.7 -12.9 0.87", "In 1 (6 O) 3.82 211 -188 -187 -197 0.93", "O 157 (InGa3) 3.92 -2.40 -2.30 -2.20 -2.42 0.17", "O 164 (InGa2) 3.96 4.70 4.48 4.12 4.70 0.27"]}, "run_times": ["r²SCAN ground state, with core levels and field gradients, in VASP, 2 runs (180 atoms): 568 to 652 s each on 16 vCPUs (AMD EPYC, Intel Xeon).", "LAK ground state, with core levels and field gradients, in VASP (180 atoms): 902 s on 16 vCPUs (AMD EPYC).", "HSE06 ground state, with core levels and field gradients, in VASP (180 atoms): 2,805 s on 16 vCPUs (Intel Xeon)."]}